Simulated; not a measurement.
{"formula": "AuAlCr4S8", "space_group": "F-43m", "property": "electronic permittivity and Born charges", "method": {"name": "HSE06 perturbation theory, with the ions held, on the structure from r²SCAN, in its magnetic order and averaged over that order's domains", "program": "dft", "known_error": "In our tests of HSE06 on 15 magnetic insulators, beside four in which it gave no value or didn't finish, the electronic permittivity was typically 6% from the measured one, and no crystal's mean error was much over 10%, except in two compounds of Eu, whose values were 20 and 51% too high."}, "notes": ["The indices and the reflectance, at normal incidence, hold well below the gap and above the vibrations, and the polarisability is by Clausius and Mossotti's relation.", "Tensors have x along a and y in the plane of a and b, and a Born tensor is that of the atom at its site's listed position, with a row for each direction of the field. An element's sites are numbered in the structure's order.", "The structure's stability wasn't tested in HSE06.", "The values leave out spin–orbit coupling.", "The remaining notes are on the crystal's structure and ground state.", "r²SCAN can choose the wrong magnetic order, or give one to a crystal that really has none."], "caution": "Some of these results are doubtful; see the notes after them.", "structure": {"cell": {"a": 10.063}, "sites": [["Au", "4a", 0, 0, 0], ["Al", "4c", 0.25, 0.25, 0.25], ["Cr", "16e", 0.6276, 0.6276, 0.6276], ["S", "16e", 0.3817, 0.3817, 0.3817], ["S", "16e", 0.8614, 0.8614, 0.8614]], "relaxed_in": "r²SCAN", "starting_structure": "a guess, made by putting other elements into another crystal's structure, and relaxing or resizing it with learned potentials"}, "values": {"electronic_permittivity": 8.36, "refractive_index": 2.89, "principal_refractive_indices": [2.891, 2.891, 2.891], "birefringence": 0.0, "reflectance_below_the_gap": 0.236, "electronic_polarisability_Å3_per_formula_unit": 43.2, "electronic_permittivity_tensor": [[8.36, 0, 0], [0, 8.36, 0], [0, 0, 8.36]], "born_charges_e": [{"site": "Au", "mean": 0.85}, {"site": "Al", "mean": 3.11}, {"site": "Cr", "mean": 2.2, "tensor": [[2.2, 0.49, 0.49], [0.49, 2.2, 0.49], [0.49, 0.49, 2.2]]}, {"site": "S1", "mean": -1.98, "tensor": [[-1.98, -0.2, -0.2], [-0.2, -1.98, -0.2], [-0.2, -0.2, -1.98]]}, {"site": "S2", "mean": -1.21, "tensor": [[-1.21, 0.14, 0.14], [0.14, -1.21, 0.14], [0.14, 0.14, -1.21]]}]}, "ground_state": {"method": "r²SCAN", "program": "dft", "energy_above_hull_meV_per_atom": 12, "magnetic_order": "antiferromagnetic"}, "notes_on_the_results": {"notes": ["Where the gap without exact exchange is narrow or closed, as it is here, HSE06's electronic permittivity can be far off.", "The remaining notes are on the crystal's structure and ground state.", "In its magnetic order, a distortion strains the crystal by up to 0.3%, which is averaged out in the structure that is given.", "Without a U, the gap in r²SCAN of a compound with moments on an open d shell can be several times too narrow."]}, "run_times": {"this_property": ["HSE06 single point (28 atoms, 3×3×3 k-mesh, spin-polarised): 2.9 min on 16 vCPUs (Intel Xeon).", "HSE06 DFPT permittivity and Born charges with their ground state (28 atoms, 3×3×3 k-mesh, further k-points of its own for the field's response, spin-polarised): 49 min on 32 vCPUs (Intel Xeon).", "Together these used 27 vCPU-hours."]}}